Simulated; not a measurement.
{"formula": "Mo3MnGa2C2", "space_group": "P3m1", "property": "surface energy and work function", "of": {"face": "(1 0 -1 1)", "terminations": ["Ga, with Mo at 0.44 Å and C at 1.06 Å beneath it as cut", "Mo, with C at 1.09 Å beneath it as cut"]}, "method": {"name": "r²SCAN on a slab", "program": "dft", "known_error": "In our r²SCAN tests on four faces of Fe and Ni, work functions were 0.25 to 1.0 eV too low, and Fe's mean surface energy matched measurement; other magnets' are untested."}, "notes": ["The slab was started in the crystal's magnetic order, and no other was tried at the face.", "The surface stress is rough: in our test on one face of a metal, it went from 0.8 to 1.9 N/m with the mesh and the thickness.", "The moments are sizes, for each element's outermost atoms, however deep those lie. Each is within a sphere whose radius is about 0.4 of its atom's shortest bond, so a change in that bond at the face changes the value by that alone.", "The cut isn't flat, but goes round some atoms.", "The slab's two sides differ, so its energy and stress are their means, and any pair of numbers is in the order of the terminations.", "The slab is bare and stoichiometric. A learned potential (PET-OMat) chose its cut and starting positions, from which r²SCAN relaxed it, with its middle held. A reconstruction may have been missed, and no other thickness was tried.", "The remaining notes are on the crystal's structure and ground state.", "r²SCAN can give a metal moments that are too large, or that the real one lacks, and can choose the wrong order."], "caution": "The crystal's structure or ground state is in some doubt; see the notes after the results.", "structure": {"cell": {"a": 3.026, "c": 12.918}, "sites": [["Mo", "1a", 0, 0, 0], ["Mo", "1a", 0, 0, 0.3295], ["Mo", "1b", "1/3", "2/3", 0.5129], ["Mn", "1b", "1/3", "2/3", 0.8304], ["Ga", "1a", 0, 0, 0.675], ["Ga", "1b", "1/3", "2/3", 0.1657], ["C", "1c", "2/3", "1/3", 0.4212], ["C", "1c", "2/3", "1/3", 0.9082]], "relaxed_in": "r²SCAN", "starting_structure": "a calculated one from the Open Quantum Materials Database", "slab": {"atoms": 32, "thickness_A": 10.3, "surface_cell": {"a": 3.03, "b": 13.27, "gamma": 83.5}}}, "values": {"mean_surface_energy_J_per_m2": 1.84, "work_function_eV": [4.31, 4.12], "mean_tensile_surface_stress_averaged_over_directions_N_per_m": 2.1, "outer_atoms_move_out_from_slab_middle_A": [{"Ga": -0.17}, {"Mo": -0.24}], "moment_within_spheres_of_topmost_atoms_μB": [{"Mn": 3.13}, {"Mn": 2.99}], "their_moment_within_spheres_in_the_crystal_μB": [{"Mn": 2.5}, {"Mn": 2.5}]}, "ground_state": {"method": "r²SCAN", "program": "dft", "energy_above_hull_meV_per_atom": 53, "magnetic_order": "ferromagnetic", "kind_of_order_is_decided_in_this_method": false}, "notes_on_the_results": {"notes": ["The cut breaks 20.1 Mo–Mo (2.94 to 3.03 Å), 10.0 Ga–Ga (3.03 Å), 10.0 Mo–Ga (2.73 to 2.76 Å), 7.5 Mo–C (2.11 Å), 5.0 Mn–Mn (3.03 Å), 5.0 Mo–Mn (2.80 Å), 2.5 Mn–C (2.02 Å) and 2.5 Mn–Ga (2.66 Å) bonds per nm², for the two new faces together.", "The remaining notes are on the crystal's structure and ground state.", "The magnetic order is undecided, since the lowest states are too close to rank with confidence."]}, "run_times": {"this_property": ["The learned potential PET-OMat, first guess at the structure, which DFT may not use (8 atoms): 10 s on 4 vCPUs (AMD EPYC).", "The learned potential PET-OMat, screening and relaxations of candidate slabs, 3 runs (at most 96 atoms): from 21 s (1 face) to 3.0 min (14 faces) on 16 vCPUs (AMD EPYC), summing to 4.4 min.", "r²SCAN relaxation in a fixed cell, 3 runs (spin-polarised, cell with vacuum): from 26 s (8 atoms, 144 k-points, 5 steps) to 2.4 min (32 atoms, 36 k-points, 6 steps) on 16 vCPUs, summing to 4.2 min.", "r²SCAN single point, 5 runs (spin-polarised): from 70 s (8 atoms, 1,944 k-points) to 6.7 min (32 atoms, 90 k-points, cell with vacuum) on 16 vCPUs (Intel Xeon), summing to 18 min.", "r²SCAN single point (8 atoms, 324 k-points, spin-polarised, cell with vacuum): 72 s on 4 vCPUs (Intel Xeon).", "Together these used 7.1 vCPU-hours.", "These runs were for 3 cuts of its faces together."]}}